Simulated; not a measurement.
{"formula": "ScNiRhSn", "space_group": "F-43m", "property": "plasma frequency and Fermi velocity", "method": {"name": "r²SCAN", "program": "The DFT code and BoltzTraP2 26.3.1", "known_error": "In our tests on 28 metals, its plasma frequencies missed the measured ones by 13% in the median and were mostly too high, most of all in the magnets Fe and FeSn, at 1.7 and 2.6 times the measured."}, "notes": ["BoltzTraP2 interpolated the bands from 512 irreducible k-points. The sums over the Fermi surface are at 300 K, without spin–orbit coupling, averaged over magnetic domains. The plasma frequency is Drude's, unscreened. All electrons are taken to have one mean free path λ, which isn't calculated. Correlations that make electrons heavier are left out.", "These are the figures of the magnetic order that is given, and can change much with that order."], "caution": "The crystal's structure or ground state is in some doubt; see the notes after the results.", "values": {"plasma_frequency_eV": 3.32, "rms_fermi_velocity_1e5_m_per_s": 3.67, "resistivity_times_mean_free_path_1e-16_ohm_m2": 17.8}, "structure": {"cell": {"a": 6.326}, "sites": [["Sc", "4a", 0, 0, 0], ["Ni", "4c", 0.25, 0.25, 0.25], ["Rh", "4d", 0.75, 0.75, 0.75], ["Sn", "4b", 0.5, 0.5, 0.5]], "relaxed_in": "r²SCAN", "starting_structure": "a calculated one from the Open Quantum Materials Database"}, "ground_state": {"method": "r²SCAN", "program": "dft", "energy_above_hull_meV_per_atom": 52, "magnetic_order": "antiferromagnetic"}, "notes_on_the_results": {"notes": ["On their own k-mesh, these sums have 0.49 states per eV and atom at the Fermi level.", "The remaining notes are on the crystal's structure and ground state.", "Only some starts reach its moments, and DFT often gives such a metal moments that the real one lacks, so this one's may not be real."]}, "run_times": {"this_property": ["r²SCAN single point with band energies, 5 runs (8 atoms, 1,728 k-points, spin-polarised): from 23 s (bands at 88 k-points) to 55 s (bands at 512 k-points) on 16 vCPUs (AMD EPYC), summing to 3.2 min.", "BoltzTraP2, band interpolation and Boltzmann transport, 3 runs (8 atoms, 10 bands): from 6 s (88 irreducible k-points) to 7 s (512 irreducible k-points) on 4 vCPUs (AMD EPYC), summing to 20 s.", "Together these used 53 vCPU-minutes."]}}